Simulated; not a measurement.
{"formula": "Lu2Si2O7", "space_group": "C2/m", "property": "point defect", "of": {"defect": "C on O's site", "site": ["O", "2c", 0, 0, 0.5]}, "method": {"name": "r²SCAN supercell at one k-point, searched from several starting structures in PBEsol, corrected for its size, and set against HSE06's band edges", "program": "VASP 6.6.1, with our DFT code for the band edges and the permittivity, and pydefect 0.10.1 for the correction", "known_error": "Twenty-four acceptors' levels were 0.26 eV from measured ones on average, and mostly too deep; formation energies were 0.5 eV off for Schottky and Frenkel pairs, nearly all in halides, and a like calculation of neutral oxygen vacancies was 0.8 eV off."}, "notes": ["The remaining notes are on the crystal's structure and ground state.", "The gap in r²SCAN is typically 20 to 30% too narrow, by our tests."], "caution": "Some of these results are doubtful; see the notes after them.", "values": {"stable_charges": null, "transition_levels": null, "formation_energy_with_fermi_level_at_valence_band_top_eV": null, "formation_energy_with_fermi_level_in_mid_gap_eV": null}, "structure": {"cell": {"a": 6.758, "b": 8.831, "c": 4.727, "beta": 102.09}, "sites": [["Lu", "4g", 0, 0.3076, 0], ["Si", "4i", 0.22, 0, 0.4113], ["O", "2c", 0, 0, 0.5], ["O", "4i", 0.3846, 0, 0.7153], ["O", "8j", 0.2362, 0.1515, 0.2197]], "relaxed_in": "r²SCAN", "starting_structure": "a measured one from the Crystallography Open Database"}, "ground_state": {"method": "r²SCAN", "program": "our DFT code", "energy_above_hull_meV_per_atom": 0, "magnetic_order": "none"}, "notes_on_the_results": {"notes": ["Charges from +4 to −2 were calculated, in a supercell of 66 atoms whose images lie 9.5 Å apart. There, at one mean-value k-point, away from Γ, VASP relaxed 113 defect structures with PBEsol, and then, with r²SCAN, the best at each charge that the defect held. A relaxation stops, often at its first step in the second functional, once it is predicted to gain under 4 meV more in the first or 8 meV in the second, and that gain is counted. One that runs out of steps may have up to 50 meV left. The size correction (after Kumagai and Oba) uses a static permittivity of 7.8 to 9.3 by axis. Each of three sites of O had its own search through the charges. The numbers here are for the site O1, on which the defect costs least in PBEsol at a charge of −2.", "The band edges are HSE06's, by our DFT code, 6.5 eV apart. Aligned by the mean electrostatic potential, HSE06's valence-band top lies 0.88 eV below r²SCAN's, and its conduction-band bottom 0.34 eV above r²SCAN's, whose gap is 5.31 eV with the supercell's settings. Unless it is said below, a deep level stays put while those edges move, so its depth changes by that edge's shift.", "The defect's levels aren't settled, since at a charge of +4 the whole cell rearranged. Started from the same rearrangement, the perfect supercell gains nothing that matters in PBEsol, so the rearrangement is the defect's own, and reaches too far for this cell.", "The study goes on without counting those runs of the defect, so none of the numbers below is settled. As the Fermi level rises through the gap, the defect's charge goes from +4 to 0, then −1, then −2. (+4/0) lies 2.21 eV above the valence-band top and 4.33 eV below the conduction-band bottom. It takes more than one electron at once (negative U), and there the charge +3 lies 0.08 eV higher, +2 lies 0.48 eV higher and +1 lies 0.40 eV higher. (0/−1) lies 3.82 eV above the valence-band top and 2.72 eV below the conduction-band bottom. (−1/−2) lies 4.59 eV above the valence-band top and 1.95 eV below the conduction-band bottom.", "At a charge of −2, it has 2 Si at 1.75 Å and 1 Lu at 2.59 Å, where O had 2 Si at 1.63 Å, and lies 0.9 Å off the site. At a charge of −1, with one unpaired electron and 70% of the atoms' spin on one C, it has 2 Si at 1.77 Å, where O had 2 Si at 1.63 Å, and lies 0.7 Å off the site. At a charge of 0, with two unpaired electrons and 72% of the atoms' spin on one C, it has 2 Si at 1.78 Å, where O had 2 Si at 1.63 Å. At a charge of +4, it has 1 O at 1.15 Å, where O had 2 Si at 1.63 Å (of which 2 Si are now 3.01 to 3.12 Å away), and lies 1.0 Å off the site, and one Si atom has moved 1.8 Å away from the defect's site.", "Formation energy, not settled: 3.77 eV with the Fermi level in mid-gap (−5.06 eV at the valence-band top and −0.89 eV at the conduction-band bottom), under the conditions of growth that favour the defect most, with chemical potentials, counted from the elements at 0 K, of 0.00 eV for C and −4.39 eV for O, in equilibrium with elemental C, solid SiC from the Materials Project and solid Lu₂SiO₅ from the Materials Project. Where the energy is below zero, the defect would form until it had moved the Fermi level.", "At a charge of −1 the defect can capture a hole from the valence-band top, which frees 3.82 eV. Its luminescence isn't settled, since its levels aren't, so these numbers are only for information. The atoms then move, by 6.0 amu^½ Å in mass-weighted distance, and give 1.51 eV to phonons, so the emission peaks at 2.31 eV. Of that relaxation, 0.41 eV is the correction for the cell's size, mostly for the ions' polarisation beyond it. The motion and its forces are only those within the cell. By the forces that set off that motion, the phonons' mean energy is 56 meV, and so the Huang–Rhys factor is 27. That makes the band 0.68 eV wide at half its height in the cold, and 0.77 eV at 300 K. The two states' parabolas cross 0.88 eV up, which is the classical barrier to capture without light. Any error in HSE06's gap passes into these energies.", "At a charge of +4 at least one starting structure didn't settle, or rearranged the whole cell, and is left out.", "The levels on the other sites are only for information, and are from r²SCAN's energies, counted from HSE06's valence-band top. On O2 it costs 0.83 eV more in mid-gap, and has (+4/+3) at 0.59 eV; (+3/+1) at 2.18 eV; (+1/0) at 3.38 eV; (0/−1) at 3.88 eV; (−1/−2) at 4.83 eV, though that isn't settled. On O3 it costs 1.23 eV more in mid-gap, and has (+4/+3) at 1.31 eV; (+3/+1) at 2.51 eV; (+1/−1) at 3.23 eV; (−1/−2) at 4.93 eV, though that isn't settled. On O2 and O3 the levels aren't settled, since at a charge of +4 the whole cell rearranged. Started from the same rearrangement, the perfect supercell gains nothing that matters in PBEsol, so the rearrangement is the defect's own, and reaches too far for this cell. So a lower state on another site may have been missed.", "These further numbers aren't settled. Another state at a charge of +4 isn't counted, since the whole cell rearranged. If it is counted, then by r²SCAN's own states, at +4, +3, +2, +1, 0, −1 and −2, (+4/0) lies 2.32 eV above the valence-band top.", "No charge more positive than +4 was calculated, though it may reach one, so a level may be missing, and the formation energy too high. Each charge's spin was chosen in PBEsol, at a k-point that splits degenerate levels, so a higher one may be the true one. Only the nearest neighbours are listed, so longer bonds may be left out. An element's sites are numbered in the order in which the structure lists them."]}, "run_times": {"this_property": ["Our DFT code, r²SCAN single point (11 atoms, 75 k-points): 6 s on 4 vCPUs (Intel Xeon 6975P-C).", "Our DFT code, HSE06 single point with band energies (11 atoms, 36 k-points, bands at 4 k-points): 41 s on 16 vCPUs (AMD EPYC).", "Our DFT code, r²SCAN single point with band energies (11 atoms, 144 k-points, bands at 4 k-points): 12 s on 4 vCPUs (AMD EPYC).", "Our DFT code, r²SCAN DFPT Γ-point phonons, permittivity and Born charges with their ground state (11 atoms, 75 k-points, further k-points of its own for the field's response): 27 s on 16 vCPUs (AMD EPYC).", "pydefect, finite-size charge corrections, 107 runs: 1 to 4 s each on 4 vCPUs, summing to 4.3 min.", "Its runs, timed or not, include those on the perfect crystal, and any on an element, but not those behind its hull of competing phases."]}}